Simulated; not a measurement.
{"formula": "ZrTi2In", "space_group": "P4/mmm", "property": "magnetic moments under pressure", "method": {"name": "r²SCAN, from cells of slightly less and more volume with the shape and atoms relaxed, at 0 K", "program": "dft", "known_error": "In our tests of r²SCAN on three strongly magnetic metals, the net moment's fall with pressure was within 12% of the measured one in two of them, but three times too small in YFe₂, and in 29 crystals whose d ln m/d ln V was 1 or more, another meta-GGA found no magnetic order in half, and typically differed by a factor of two in the rest."}, "notes": ["The remaining notes are on the crystal's structure and ground state.", "r²SCAN can give a metal moments that are too large, or that the real one lacks, and can choose the wrong order."], "values": {"log_moment_slope_with_log_volume": 1.73, "hydrostatic_bulk_modulus_GPa": 95.3}, "structure": {"cell": {"a": 4.312, "c": 4.264}, "sites": [["Zr", "1a", 0, 0, 0], ["Ti", "2e", 0, 0.5, 0.5], ["In", "1c", 0.5, 0.5, 0]], "relaxed_in": "r²SCAN", "starting_structure": "a calculated one from the Alexandria database"}, "ground_state": {"method": "r²SCAN", "program": "dft", "energy_above_hull_meV_per_atom": 14, "magnetic_order": "antiferromagnetic"}, "notes_on_the_results": {"notes": ["With 2% less and more volume (steps of 0.02 in ln V), and the shape and atoms relaxed, in the same magnetic order, the pressure changes by +1.97 and −1.84 GPa, which is a bulk modulus of 95.3 GPa. Each 1% of volume changes a by 0.28% and c by 0.43%.", "The integral of the spin density's size, which is 0.80 μB per atom, changes by −3.64% when squeezed and by +3.28% when stretched, so d ln m/d ln V is 1.73."]}, "run_times": {"this_property": ["r²SCAN relaxation in a fixed cell, 5 runs (8 atoms, 512 k-points, spin-polarised, 1 step): 12 to 23 s each on 16 vCPUs (Intel Xeon), summing to 98 s."]}}